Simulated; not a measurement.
{"formula": "ScZrV2O6", "space_group": "P1", "property": "phonon spectrum", "method": {"name": "harmonic phonons by finite displacements in r²SCAN+U", "program": "The DFT code for the forces and phonopy 4.13 for the interpolation, with our own scripts for the force constants and sums", "known_error": "In our tests of r²SCAN on magnetic insulators, mostly with a U, the highest optical frequency at Γ, without any longitudinal shift, was typically 1% from the measured one and at worst 35% (17 crystals), and the entropy, which lacks the spins' part, up to 22% too low (4)."}, "notes": ["The force constants are from frozen waves at 8 distinct wavevectors, on a superlattice that is at least 10 Å across.", "The LO–TO splitting is from Born charges and ε∞ found by perturbation theory with PBEsol+U, on the crystal as relaxed in PBEsol+U, with a U of 2.4 eV on V, so the longitudinal modes and the highest frequency are less sure than the rest.", "The optical frequencies at Γ are without the shift of the longitudinal modes.", "The sums over the modes are given whether or not the crystal survives to each temperature, and leave out anharmonicity, thermal expansion and the spins' part.", "An instability between the calculated wavevectors could be missed, as could a weak one to a uniform strain.", "The Debye temperature is that of a Debye spectrum with the same mean frequency, and can lie far from the usual one, which rests on the sound waves.", "The dispersion's lines are in the reciprocal axes of the conventional cell, and run from Γ up to the wave that doubles the primitive cell. A point with * is interpolated, which is least sure for the lowest branches, and can make a real mode imaginary. At ζ = 0 the longitudinal modes have their shift for that direction.", "Wavevectors q are in the reciprocal axes of the conventional cell.", "The remaining notes are on the crystal's structure and ground state.", "In our tests on oxides, the gap in r²SCAN with a U missed measured ones by 0.5 eV on average, and was about as often too wide as too narrow.", "r²SCAN+U can choose the wrong magnetic order, or give one to a crystal that really has none.", "With a U, an order of the d orbitals can distort a crystal far more than it really does."], "caution": "Some of these results are doubtful; see the notes after them.", "structure": {"cell": {"a": 5.232, "b": 5.249, "c": 5.595, "alpha": 117.37, "beta": 90.07, "gamma": 119.6}, "sites": [["Sc", "1a", 0, 0, 0], ["Zr", "1a", 0.5035, 0.9995, 0.5025], ["V", "1a", 0.2998, 0.5914, 0.8908], ["V", "1a", 0.7981, 0.5865, 0.3855], ["O", "1a", 0.0971, 0.7743, 0.1735], ["O", "1a", 0.1957, 0.7675, 0.6839], ["O", "1a", 0.3942, 0.4868, 0.1753], ["O", "1a", 0.5782, 0.4821, 0.6854], ["O", "1a", 0.6903, 0.0815, 0.181], ["O", "1a", 0.9031, 0.0932, 0.6814]], "relaxed_in": "r²SCAN+U (U = 1 eV on V)", "starting_structure": "a calculated one from the Alexandria database"}, "values": {"has_imaginary_modes": false, "highest_frequency_cm-1": 670, "optical_frequencies_at_gamma_cm-1": [192, 214, 217, 243, 260, 263, 286, 301, 324, 332, 338, 351, 361, 376, 388, 425, 433, 443, 456, 465, 472, 524, 532, 541, 546, 552, 653], "highest_longitudinal_frequency_at_gamma_cm-1": 659, "frequencies_at_zone_boundary_cm-1": {"q = (0, 1/2, 0)": [114, 131, 140, 168, 185, 207, 221, 223, 248, 281, 292, 304, 319, 344, 358, 378, 391, 399, 429, 442, 459, 473, 477, 495, 503, 517, 537, 593, 632, 653], "q = (1/2, 0, 1/2)": [114, 134, 144, 173, 188, 204, 218, 222, 249, 272, 286, 311, 327, 339, 365, 376, 398, 404, 430, 435, 453, 476, 483, 492, 502, 519, 548, 580, 619, 644], "q = (1/2, 1/2, 1/2)": [116, 136, 144, 170, 185, 205, 219, 222, 254, 272, 298, 312, 317, 334, 368, 378, 396, 403, 429, 436, 461, 470, 484, 486, 508, 517, 548, 573, 627, 651], "q = (1/2, 1/2, 0)": [123, 132, 143, 156, 170, 203, 256, 273, 275, 284, 285, 307, 312, 332, 335, 340, 394, 408, 430, 436, 445, 454, 481, 500, 517, 529, 550, 602, 628, 670], "q = (0, 0, 1/2)": [125, 133, 157, 162, 168, 196, 255, 259, 269, 272, 302, 314, 323, 339, 352, 361, 368, 384, 429, 439, 450, 461, 495, 523, 525, 539, 546, 559, 616, 657], "q = (1/2, 0, 0)": [126, 130, 139, 159, 185, 198, 249, 274, 280, 286, 293, 304, 308, 312, 343, 348, 398, 403, 423, 436, 446, 462, 481, 500, 519, 534, 542, 598, 642, 647], "q = (0, 1/2, 1/2)": [128, 130, 140, 158, 175, 207, 254, 272, 274, 283, 291, 295, 312, 336, 339, 348, 393, 398, 427, 442, 443, 465, 479, 505, 514, 541, 553, 590, 614, 645]}, "dispersion_cm-1": {"(ζ, 0, 0)": {"ζ = 0": [0, 0, 0, 192, 214, 224, 247, 260, 270, 288, 303, 325, 334, 338, 354, 365, 380, 388, 425, 433, 456, 460, 473, 513, 525, 541, 543, 546, 641, 653], "ζ = 1/4*": [72, 78, 136, 177, 199, 209, 230, 259, 268, 294, 303, 311, 325, 334, 343, 359, 390, 396, 422, 434, 450, 465, 474, 508, 519, 536, 544, 576, 643, 651], "ζ = 1/2": [126, 130, 139, 159, 185, 198, 249, 274, 280, 286, 293, 304, 308, 312, 343, 348, 398, 403, 423, 436, 446, 462, 481, 500, 519, 534, 542, 598, 642, 647]}, "(0, ζ, 0)": {"ζ = 0": [0, 0, 0, 194, 214, 223, 252, 262, 273, 287, 304, 324, 332, 339, 354, 362, 379, 390, 432, 438, 447, 459, 472, 513, 529, 540, 544, 548, 645, 653], "ζ = 1/4*": [77, 85, 145, 178, 184, 207, 234, 237, 276, 284, 297, 313, 327, 341, 349, 368, 386, 396, 425, 438, 450, 468, 479, 503, 519, 524, 539, 574, 643, 655], "ζ = 1/2": [114, 131, 140, 168, 185, 207, 221, 223, 248, 281, 292, 304, 319, 344, 358, 378, 391, 399, 429, 442, 459, 473, 477, 495, 503, 517, 537, 593, 632, 653]}, "(0, 0, ζ)": {"ζ = 0": [0, 0, 0, 199, 214, 217, 255, 261, 265, 286, 301, 326, 333, 348, 360, 370, 376, 391, 425, 438, 443, 456, 469, 520, 528, 539, 546, 552, 616, 657], "ζ = 1/4*": [75, 78, 123, 187, 196, 207, 245, 254, 265, 295, 311, 318, 325, 332, 355, 364, 374, 391, 423, 435, 449, 462, 483, 522, 528, 539, 546, 555, 615, 658], "ζ = 1/2": [125, 133, 157, 162, 168, 196, 255, 259, 269, 272, 302, 314, 323, 339, 352, 361, 368, 384, 429, 439, 450, 461, 495, 523, 525, 539, 546, 559, 616, 657]}}, "density_of_states": {"bin_width_cm-1": 40, "percent_of_modes": [0, 1, 3, 6, 8, 6, 7, 10, 10, 7, 8, 9, 8, 7, 3, 3, 4]}, "mean_frequency_cm-1": 364, "mean_frequency_by_element_cm-1": {"Sc": 277, "Zr": 212, "V": 276, "O": 434}, "debye_temperature_of_the_mean_frequency_K": 699, "widest_gap_cm-1": 9, "branch_groups": [{"branches": 18, "range_cm-1": [0, 409], "kinetic_energy_percent": {"O": 40, "V": 30, "Zr": 15, "Sc": 15}}, {"branches": 12, "range_cm-1": [418, 670], "kinetic_energy_percent": {"O": 91}}], "zero_point_energy_meV_per_atom": 67.8, "vibrational_free_energy_meV_per_atom": {"50 K": 68, "100 K": 67, "200 K": 60, "298 K": 47, "600 K": -32, "1000 K": -191}, "vibrational_entropy_J_per_K_mol_atoms": {"50 K": 0.5, "100 K": 2.9, "200 K": 10.0, "298 K": 16.8, "600 K": 31.8, "1000 K": 44.0}, "isochoric_heat_capacity_J_per_K_mol_atoms": {"50 K": 1.5, "100 K": 6.1, "200 K": 14.7, "298 K": 19.1, "600 K": 23.2, "1000 K": 24.3}, "isochoric_specific_heat_at_298_K_J_per_g_K": 0.571, "mean_on_site_force_constant_N_per_m": {"Sc": 237, "Zr": 318, "V": 264, "O": 193}, "rms_displacement_along_one_axis_at_298_K_Å": {"Sc": 0.065, "Zr": 0.062, "V": 0.061, "O": 0.072}, "rms_displacement_along_one_axis_at_0_K_Å": {"Sc": 0.04, "Zr": 0.033, "V": 0.038, "O": 0.053}, "rms_displacement_by_axis_at_298_K_Å": {"Sc": {"a": 0.063, "b": 0.063, "c": 0.065}, "Zr": {"a": 0.063, "b": 0.063, "c": 0.06}, "V": {"a": 0.062, "b": 0.061, "c": 0.062}, "O": {"a": 0.071, "b": 0.071, "c": 0.073}}}, "ground_state": {"method": "r²SCAN+U", "program": "dft", "energy_above_hull_meV_per_atom": 38, "magnetic_order": "antiferromagnetic"}, "notes_on_the_results": {"notes": ["The zone's boundary is listed only where a wave doubles the cell. The softest mode there has 48% of its kinetic energy on Zr, 22% on V and 20% on O. Zr moves furthest.", "The forces are those of its calculated antiferromagnetic order at 0 K.", "Its d or f orbitals are ordered, and how its modes split depends on which of their states the search found.", "The remaining notes are on the crystal's structure and ground state.", "The crystal's relaxation began in space group R3 with 10 atoms in the primitive cell, and didn't keep that symmetry.", "Against the structure on which the magnetic orders were first compared, the lowest one's relaxation strains the crystal by up to 1.0%."]}, "run_times": {"this_property": ["r²SCAN+U single point, 280 runs (spin-polarised): from 29 s (20 atoms, 256 k-points) to 6.0 min (40 atoms, 128 k-points) on 16 vCPUs, summing to 8.6 h.", "PBEsol+U single point, 4 runs (20 atoms, spin-polarised): from 14 s (24 k-points, light settings) to 43 s (48 k-points) on 4 vCPUs (Intel Xeon), summing to 1.7 min.", "PBEsol+U single point, 2 runs (20 atoms, spin-polarised): 18 s (192 k-points) and 42 s (168 k-points) on 16 vCPUs.", "PBEsol+U search for the lowest filling of the orbitals, 2 runs (20 atoms, 18 k-points, spin-polarised, light settings): 16 s to 1.9 min each on 4 vCPUs (Intel Xeon).", "PBEsol+U relaxation (20 atoms, 90 k-points, spin-polarised, 7 steps): 72 s on 16 vCPUs (Intel Xeon).", "PBEsol+U single point with band energies, 2 runs (20 atoms, 168 k-points, spin-polarised): 40 s (bands at 53 k-points) and 2.2 min (bands at 286 k-points) on 16 vCPUs (Intel Xeon).", "PBEsol+U DFPT permittivity and Born charges with their ground state (20 atoms, 108 k-points, further k-points of its own for the field's response, spin-polarised): 58 s on 16 vCPUs (AMD EPYC).", "phonopy, phonon spectrum and thermal properties from given force constants (10 atoms): 6 s on 4 vCPUs (AMD EPYC).", "phonopy, phonon density of states from given force constants (10 atoms): 4 s on 4 vCPUs (AMD EPYC).", "phonopy, phonon dispersion from given force constants (10 atoms): 2 s on 4 vCPUs (AMD EPYC).", "Together these used 139 vCPU-hours."]}}